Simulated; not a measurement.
{"formula": "Hg2ZnS3", "space_group": "Cmc2_1", "property": "point defect", "of": {"defect": "F on S's site", "site": ["S", "4a", 0, 0.3579, 0.8524]}, "method": {"name": "r²SCAN supercell at one k-point, searched from several starting structures in PBEsol, corrected for its size, and set against HSE06's band edges", "program": "VASP 6.6.1, with our DFT code for the band edges and the permittivity, and pydefect 0.10.1 for the correction", "known_error": "Twenty donors' levels were 0.15 eV from measured ones on average, but the seven deeper than 0.1 eV were 0.4 off and the worst 1.4; formation energies were 0.5 eV off for Schottky and Frenkel pairs, nearly all in halides, and a like calculation of neutral oxygen vacancies was 0.8 eV off."}, "notes": ["Charges from +1 to −1 were calculated, in a supercell of 48 atoms whose images lie 9.7 Å apart. There, at one mean-value k-point, away from Γ, VASP relaxed twelve defect structures with PBEsol, and then, with r²SCAN, the best at each charge that the defect held. A relaxation stops, often at its first step in the second functional, once it is predicted to gain under 4 meV more in the first or 8 meV in the second, and that gain is counted. One that runs out of steps may have up to 50 meV left. The size correction (after Kumagai and Oba) uses a static permittivity of 15.1 to 16.4 by axis. Of two sites it is on the one that is lowest at a charge of +1, by 0.06 eV in PBEsol. Its other charges were started only there, and on another site its levels may differ.", "Only the nearest neighbours are listed, so longer bonds may be left out."], "caution": "The crystal's structure or ground state is in some doubt; see the notes after the results.", "values": {"host_band_gap_eV": 1.26, "stable_charges": [1, 0], "transition_levels": [{"charges": "+1/0", "above_valence_band_eV": 1.25, "below_conduction_band_eV": 0.01, "kind": "shallow donor"}], "formation_energy_with_fermi_level_at_valence_band_top_eV": {"+1": -0.23, "0": 1.02, "-1": 2.39}, "formation_energy_with_fermi_level_in_mid_gap_eV": 0.4, "growth_for_these_energies": {"favours_the_defect": "most", "chemical_potentials_from_elements_at_0_K_eV": {"F": -3.15, "S": -0.48}, "in_equilibrium_with": ["the phases into which the crystal would decompose, in its place", "elemental Hg", "solid HgS from the Materials Project", "solid ZnS from the Materials Project", "solid ZnF₂ from the Materials Project"]}}, "structure": {"cell": {"a": 12.163, "b": 7.035, "c": 6.626}, "sites": [["Hg", "8b", 0.1621, 0.1712, 0], ["Zn", "4a", 0, 0.3397, 0.4985], ["S", "4a", 0, 0.3579, 0.8524], ["S", "8b", 0.1558, 0.1774, 0.3876]], "relaxed_in": "r²SCAN", "starting_structure": "a calculated one from the Alexandria database"}, "ground_state": {"method": "r²SCAN", "program": "our DFT code", "energy_above_hull_meV_per_atom": 27, "magnetic_order": "none"}, "notes_on_the_results": {"notes": ["Aligned by the mean electrostatic potential, HSE06's valence-band top lies 0.38 eV below r²SCAN's, and its conduction-band bottom 0.24 eV above r²SCAN's, whose gap is 0.64 eV with the supercell's settings. These values leave out spin–orbit coupling, which narrows the ground state's gap by 0.02 eV. Unless it is said below, a deep level stays put while those edges move, so its depth changes by that edge's shift.", "The level (+1/0) is shallow: no deeper state of its electron was found by a search that began in PBEsol, and a hydrogen-like model with a calculated band mass of 0.11 free-electron masses binds it by under 0.01 eV. No negative state was found to be stable in the gap (though the crossing (+1/−1) lies only 0.05 eV inside the conduction band).", "At a charge of +1, it has 2 Zn at 2.00 Å, where S had 2 Zn at 2.34 Å and 2 Hg at 2.56 Å (of which 2 Hg are now 3.48 to 3.52 Å away), and lies 0.6 Å off the site.", "At a charge of −1 it or the atoms near it can rearrange, but the best such structure that was found misses being stable by 0.11 eV where it comes nearest: it has 2 Zn at 2.01 Å, where S had 2 Zn at 2.34 Å and 2 Hg at 2.56 Å (of which 2 Hg are now 2.90 to 2.93 Å away), and lies 1.0 Å off the site.", "These energies put the crystal 27 meV per atom above its competing phases of other formulas, which is within the functional's error, so it is taken as level with them, which narrows the chemical potentials' range or fixes them.", "F₂ is taken as no richer than at 1000 K and 1 bar, and all else is at 0 K. With the Fermi level less than 0.23 eV above the valence-band top its energy is below zero, so it would form until it had pushed the Fermi level back.", "The remaining notes are on the crystal's structure and ground state.", "Without spin–orbit coupling, a narrow gap in r²SCAN of a compound of Sb, Te, Hg or Tl can be too wide as well as too narrow."]}, "run_times": {"this_property": ["Our DFT code, r²SCAN single point (12 atoms, 36 k-points): 11 s on 4 vCPUs (AMD EPYC).", "Our DFT code, HSE06 single point (12 atoms, 64 k-points): 1.7 min on 16 vCPUs (AMD EPYC).", "Our DFT code, r²SCAN single point with band energies (12 atoms, 64 k-points, bands at 4 k-points): 15 s on 4 vCPUs (AMD EPYC).", "Our DFT code, r²SCAN DFPT Γ-point phonons, permittivity and Born charges with their ground state (12 atoms, 126 k-points, further k-points of its own for the field's response): 1.8 min on 16 vCPUs (AMD EPYC).", "pydefect, finite-size charge corrections, 11 runs: 2 to 3 s each on 4 vCPUs (AMD EPYC), summing to 25 s.", "Its runs, timed or not, include those on the perfect crystal, and any on an element, but not those behind its hull of competing phases."]}}